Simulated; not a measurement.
{"formula": "TiPd2", "space_group": "I4/mmm", "property": "vacancy", "of": {"defect": "Pd vacancy", "charge": 0}, "method": {"name": "r²SCAN supercell, relaxed in a fixed cell", "program": "dft", "known_error": "In 25 pure metals the vacancy's energy was 0.3 eV from the measured one on average and up to 1.1 eV off; no alloy or metallic compound was checked, and of magnetic compounds only two oxides, whose O vacancies were 0.3 and 0.9 eV too high."}, "notes": ["It is in a supercell of 48 atoms that repeats every 9.3 Å.", "In the compound the chemical potential of Pd is at most its element's, and wherever it is lower, the vacancy costs less by as much."], "structure": {"cell": {"a": 3.244, "c": 8.681}, "sites": [["Ti", "2a", 0, 0, 0], ["Pd", "4e", 0, 0, 0.3429]], "relaxed_in": "r²SCAN", "starting_structure": "a calculated one from the Materials Project"}, "values": {"formation_energy_with_its_atom_put_in_its_element_eV": 1.69, "the_same_with_no_atom_moved_eV": 1.94, "element_as": "fcc Pd (space group Fm-3m, ferromagnetic in r²SCAN, unlike the real metal; the moments lower it by about 10 meV per atom)", "change_of_net_moment_muB": 0.0}, "ground_state": {"method": "r²SCAN", "program": "dft", "energy_above_hull_meV_per_atom": 0, "magnetic_order": "none"}, "notes_on_the_results": {"notes": ["Relaxing moves the nearest atoms: 5 Ti by between 0.07 Å inwards and 0.12 Å outwards; 5 Pd by 0.18 Å inwards on average.", "A learned potential (PET-OMat) gave DFT its first guess, and found no other low minimum by pushing the atoms around this vacancy."]}, "run_times": {"this_property": ["The learned potential PET-OMat, relaxations of a supercell with a vacancy (47 atoms, 1 defect position): 24 s on 16 vCPUs (AMD EPYC).", "r²SCAN relaxation in a fixed cell, 2 runs (3×3×3 k-mesh): 10 min (48 atoms, 4 steps) and 20 min (47 atoms, 5 steps) on 16 vCPUs (Intel Xeon).", "r²SCAN single point, 5 runs: from 21 s (3 atoms, 3,456 k-points) to 13 min (47 atoms, 6×6×6 k-mesh) on 16 vCPUs, summing to 23 min.", "r²SCAN single point (3 atoms, 432 k-points): 12 s on 4 vCPUs (Intel Xeon).", "Together these used 14 vCPU-hours.", "Its runs, timed or not, include those on the perfect crystal, but not any shared ones behind its element's energy."]}}